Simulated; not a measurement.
{"formula": "CrCo", "space_group": "Cm", "property": "Bader charges", "method": {"name": "r²SCAN, with Bader's analysis of the density", "program": "our DFT code", "known_error": "In our tests on over 100 crystals, our DFT code's and VASP's mean charges of an element differed by 0.01 e in the median, and by about 0.3 e at most, in perchlorates, where our DFT code's match a calculation with all the electrons."}, "notes": ["Sites are numbered by element in the order of the structure's list, and are given only where an element's atoms differ by 0.05 e or more.", "A Bader charge is not an oxidation state: in a salt it's usually smaller, and in an alloy it also counts how the atoms share the space.", "Our own script averages the atoms' charges, and gives any maximum of the density on a bond between two like atoms of a non-metal or metalloid to those atoms.", "Electrons between the atoms, as in an electride, count as an atom's unless the density has a maximum there.", "The remaining notes are on the crystal's structure and ground state.", "r²SCAN puts the magnetic metals Cr, Fe and Co too low in energy beside many of their compounds, so one that has been made can seem unstable, most of all where that element is among its competing phases.", "r²SCAN can give a metal moments that are too large, or that the real one lacks, and can choose the wrong order."], "caution": "The crystal's structure or ground state is in some doubt; see the notes after the results.", "structure": {"cell": {"a": 9.063, "b": 2.873, "c": 5.687, "beta": 108.55}, "sites": [["Cr", "2a", 0, 0, 0], ["Cr", "2a", -0.0061, 0, 0.4965], ["Cr", "2a", 0.3357, 0, 0.17], ["Co", "2a", 0.3262, 0, 0.6651], ["Co", "2a", 0.6671, 0, 0.3391], ["Co", "2a", 0.6692, 0, 0.8303]], "relaxed_in": "r²SCAN", "starting_structure": "a calculated one from the Alexandria database"}, "values": {"mean_charges_e": {"Cr": 0.41, "Co": -0.41}, "charges_of_unlike_sites_e": {"Cr1": 0.46, "Cr2": 0.46, "Cr3": 0.33, "Co1": -0.38, "Co2": -0.46, "Co3": -0.4}, "mean_basin_volumes_Å3": {"Cr": 10.9, "Co": 12.5}}, "ground_state": {"method": "r²SCAN", "program": "our DFT code", "energy_above_hull_meV_per_atom": 240, "magnetic_order": "ferrimagnetic"}, "notes_on_the_results": {"notes": ["The remaining notes are on the crystal's structure and ground state.", "The crystal's relaxation moved far from the starting structure.", "Another structure of this formula, one from the Materials Project in space group Pm-3m, lies 60 meV per atom below the crystal.", "Against the structure on which the magnetic orders were first compared, the lowest one's relaxation strains the crystal by up to 2.5% and shifts atoms by up to 0.05 Å."]}, "run_times": {"this_property": ["Our DFT code, r²SCAN single point with Bader charges (6 atoms, 1,152 k-points, spin-polarised): 92 s on 16 vCPUs (Intel Xeon)."]}}